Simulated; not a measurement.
{"what": "Modifying a surface, as before an etch: added S, on bare Nb(110)", "coverage": "6 S atoms in the cell, which is 6.5 per nm², or 1/2 for each (1×1) cell of the unreconstructed face", "series": "The coverage changes, through 1, 3, 4, 6, 9, 12 and 18 in the cell.", "method": "Plane-wave PAW DFT in our DFT code, with a smooth cutoff centred on 570 eV, a shifted 3×4 mesh, a dipole correction, and Gaussian smearing of 0.2 eV, extrapolated to zero. Slabs and gases were relaxed in r²SCAN+rVV10. RPBE and rev-vdW-DF2 are single points on the r²SCAN+rVV10 structures and lattice, and of those only rev-vdW-DF2 has dispersion. The cell keeps the untreated lattice, so a modified layer can be strained. Energies have no zero-point, thermal or spin–orbit terms, and none is a barrier. Each slab's energy had a search for lower electronic states, spin-polarised ones included. Each gas is the lowest of a few shapes, in each functional's own lowest spin, which needn't be the measured ground state.", "starting_surface": "Nb₆₀, over 92.1 Å². The slab was cut from the bulk crystal, with 5 atomic layers. The lowest 2 are held at the bulk's places.", "search": "Basin hopping with short anneals, on the learned potentials PET-MAD-XS and PET-MAD-S (1.6), which have no spin, tried 11,219 structures, with the added atoms on the surface, in its bonds and beneath it. The lowest structures with other added elements were also tried here, first on a learned potential. The surface's own atoms could move, but none was added or lost. A structure didn't count if a molecule had come off, if two like added atoms had bonded, if one lay among the held atoms, or if it stood over 6 Å above the starting top. DFT calculated 16 of them and relaxed 13, with PET-MAD-S choosing the optimiser's steps. DFT ranked them without spin, apart from the few that had a search for lower states. The lowest in this cell needn't be the real surface's form, nor one that it can reach.", "known_errors": "This kind's check against measurements passed for structures, and missed for energies and levels. In r²SCAN+rVV10, 25 bond lengths of adatoms on metals, Si and Ge were off by a mean 1.3% (0.03 Å), and the commonest site was right in all 30 layers, though for I on Ni(100) the lowest structure was a rebuilt one, and not the measured overlayer. It overbound H, O, Cl and I on metals by a mean 12% of the bond to the free atom (0.41 eV in 14 cases, against a mark of 8%), and by 28% in the four with a halogen. On those 14, rev-vdW-DF2 erred by 12% and RPBE by 5%. They take the lowest calculated coverage, which can be below the measured one. In r²SCAN+rVV10, eight changes of a work function, ionisation energy or electron affinity were off by a mean 38% (0.51 eV, against a mark of 25%), and 11 of 12 measured signs were right. The largest error was 87% (2.6 eV), for O on diamond, where the search found a rebuilt layer that the real surface needn't have. Against nine measured enthalpies of reactions among main-group gases, the bare electronic energies were off by a mean 2% (0.16 eV) in r²SCAN+rVV10, 8% in RPBE, 5% in rev-vdW-DF2 and 2% in HSE06. Against four of tungsten's fluorides, which also lack spin–orbit coupling, r²SCAN+rVV10 overbound by a mean 7% (0.9 eV). Removal energies haven't been checked against measurements, and aren't etch rates. They can jump by several eV between coverages, with how well the hole heals. Of about 1,600 whose remaining atoms another calculation also reached, a fifth were over 10% lower with the rest in its lowest known form. RPBE's removal energies can be far below the others'. In one test each on Si, TiN and HfO₂, relaxing the slabs in RPBE at its own volume raised them by 1, 5 and 19% (up to 0.65 eV), which closed under a fifth of that difference. A second search, twice as hard and from another seed, ended over 0.05 eV a cell above or below the first in 3 of 78 plain overlayers, and in 33 of 76 rebuilt layers. Those 33 differed by a median 3% of the mean reaction energy (0.04 eV), and four by over 10%. On the same structures and one k-point, VASP differed from our DFT code by a mean 0.7% in both 173 reaction energies (0.01 eV) and 100 removal energies (0.03 eV).", "lowest_structure_in_r²SCAN+rVV10": "The added atoms lie on the surface, and break none of its back bonds.", "reaction_energies_eV (negative is downhill)": [{"reaction": "1/2 S₂(g) → S(surface)", "mean_from_the_starting_surface": {"r²SCAN+rVV10": -4.12, "RPBE": -3.37, "rev-vdW-DF2": -3.86}, "methods_on_its_sign": "they agree", "mean_from_4_to_6_in_the_cell": {"r²SCAN+rVV10": -3.5, "RPBE": -2.75, "rev-vdW-DF2": -3.29}}, {"reaction": "S(g) → S(surface)", "mean_from_the_starting_surface": {"r²SCAN+rVV10": -6.54, "RPBE": -5.71, "rev-vdW-DF2": -6.32}, "methods_on_its_sign": "they agree"}, {"reaction": "H₂S(g) → S(surface) + H₂(g)", "mean_from_the_starting_surface": {"r²SCAN+rVV10": -3.3, "RPBE": -2.61, "rev-vdW-DF2": -3.09}, "methods_on_its_sign": "they agree"}], "taking_off_an_atom": {"about": "The energy to take one atom of the surface into the gas, alone or with ligands from within 5 Å. PET-MAD-S ranked up to 12 unlike atoms that have enough within that reach, mostly with only their own and the nearest others, and DFT relaxed what the easiest of those left behind. That had no further search, so each value is an upper bound on its reaction's energy in this cell. A lone atom was taken from a modified site. Bonds and moves are net changes, since a like atom can drop into the hole. Only these products were tried.", "from_this_surface": [{"leaves_as": "Nb(g)", "its_unpaired_electrons_in_r²SCAN+rVV10": 5, "energy_eV": {"r²SCAN+rVV10": 7.41, "RPBE": 7.01, "rev-vdW-DF2": 7.96}, "methods_on_the_sign": "they agree", "bonds_cut": {"Nb–Nb": 7, "Nb–S": 1}, "net_bonds_gained_by_the_rest": {"Nb–S": 2}, "atoms_tried": 5, "largest_move_of_the_rest_Å": 2.5}], "from_the_starting_surface": [{"leaves_as": "Nb(g)", "its_unpaired_electrons_in_r²SCAN+rVV10": 5, "energy_eV": {"r²SCAN+rVV10": 8.08, "RPBE": 7.62, "rev-vdW-DF2": 8.63}, "methods_on_the_sign": "they agree", "bonds_cut": {"Nb–Nb": 6}, "atoms_tried": 2, "largest_move_of_the_rest_Å": 0.13}]}, "the_modified_layer": {"about": "All in r²SCAN+rVV10, as means over each group. For the surface's own atoms, two numbers are the values before and after the modification. Bonds are judged by distance. A back bond joins two of the starting surface's atoms, other than H and terminal groups, and counts as broken once it's 25% longer or another atom has gone into it. ICOHP (more negative for a stronger covalent bond, and not a bond energy) and the bond order ICOBI come from our DFT code's own, still provisional projection, and compare only between bonds of the same elements. Bader's charges are left out where their basins are in doubt. Löwdin's depend on the projection, and show only trends.", "added_atoms": [{"atoms": "4 S, bonded to 3 Nb", "height_over_those_Å": 1.71, "Bader_charge_e": -0.96, "Löwdin_charge_e": -0.29, "S–Nb": {"length_Å": 2.465, "range_Å": [2.44, 2.5], "ICOHP_eV": -3.42, "ICOBI": 0.6}}, {"atoms": "2 S, bonded to 4 Nb", "height_over_those_Å": 1.63, "Bader_charge_e": -1.0, "Löwdin_charge_e": -0.32, "S–Nb": {"length_Å": 2.597, "range_Å": [2.38, 2.78], "ICOHP_eV": -2.71, "ICOBI": 0.47}}], "lowest_and_highest_added_atom_over_the_starting_top_Å": [1.68, 1.84], "mean_distance_to_the_nearest_like_added_atom_Å": {"S": 3.39}, "the_surface's_atoms": [{"atoms": "4 Nb, bonded to 1 S of the added atoms", "rise_Å": 0.02, "Bader_charge_e": [-0.1, 0.28], "change_of_Löwdin_charge_e": 0.18, "back_bonds_an_atom": {"before": 6.0, "kept": 6.0, "new": {"Nb": 0.5}}, "kept_back_bonds": {"to": "Nb", "length_Å": [2.827, 2.831], "ICOHP_eV": [-2.13, -1.95], "ICOBI": [0.602, 0.514]}}, {"atoms": "8 Nb, bonded to 2 S of the added atoms", "rise_Å": 0.12, "Bader_charge_e": [-0.1, 0.51], "change_of_Löwdin_charge_e": 0.25, "back_bonds_an_atom": {"before": 6.0, "kept": 6.0, "new": {"Nb": 0.2}}, "kept_back_bonds": {"to": "Nb", "length_Å": [2.827, 2.87], "ICOHP_eV": [-2.13, -1.8], "ICOBI": [0.602, 0.477]}}], "broken_back_bonds_in_the_cell": 0}, "levels_eV": {"work_function_before_and_after": {"r²SCAN+rVV10": [4.69, 5.33], "RPBE": [4.38, 5.09], "rev-vdW-DF2": [4.72, 5.39]}, "its_change": {"r²SCAN+rVV10": 0.64, "RPBE": 0.71, "rev-vdW-DF2": 0.67}}, "other_structures": {"others_that_r²SCAN+rVV10_relaxed_to_within_0.01_to_0.2_eV_a_cell": 1, "some_with_other_sites_or_bonds (which needn't be the next lowest)": [{"r²SCAN+rVV10_energy_above_this_one_eV_a_cell": 1.26, "added_atoms": "4 S bonded to 4 Nb; 1 S bonded to 3 Nb; 1 S bonded to 7 Nb, with at least one of those over 0.6 Å above it. Broken bonds of the surface's own: 4. New ones: 1."}]}, "structure": {"about": "Relaxed in r²SCAN+rVV10, in Cartesian Å, and without its 36 deepest atoms.", "cell": [[10.925, 0.0, 0.0], [-3.973, 8.427, 0.0], [0.0, 0.0, 29.0]], "added": ["S 2.73 1.82 13.06", "S 4.22 6.61 13.06", "S 5.80 3.26 13.06", "S 1.15 5.17 13.06", "S -1.75 6.91 12.90", "S 8.70 1.52 12.90"], "others": ["Nb 1.97 3.51 11.38", "Nb 4.99 4.92 11.38", "Nb 0.00 7.72 11.37", "Nb 6.95 0.70 11.37", "Nb 4.48 2.07 11.36", "Nb 2.47 6.35 11.36", "Nb 5.44 7.79 11.32", "Nb 1.51 0.63 11.32", "Nb 7.49 3.45 11.31", "Nb -0.54 4.98 11.31", "Nb 7.76 6.23 11.11", "Nb -0.81 2.19 11.11", "Nb 3.48 4.21 9.03", "Nb 5.46 0.00 9.01", "Nb 2.97 1.40 9.01", "Nb 3.98 7.02 9.01", "Nb 5.97 2.81 9.01", "Nb 0.99 5.61 9.01", "Nb -1.47 7.03 8.98", "Nb 8.43 1.40 8.98", "Nb 0.00 0.00 8.96", "Nb 8.94 4.21 8.96", "Nb 6.42 5.60 8.89", "Nb 0.54 2.83 8.89"]}, "run_times": ["r²SCAN+rVV10 relaxation of the starting surface in our DFT code, with other functionals' single points (60 atoms): 4,044 s on 16 vCPUs (Intel Xeon).", "r²SCAN+rVV10 relaxations of a gas in our DFT code, with other functionals' single points, 5 runs (1 to 3 atoms): 29 to 966 s each on 8 vCPUs (AMD EPYC).", "relaxations with the treatment undone, on the learned potential PET-MAD-S (1.6): 13 s on 32 vCPUs (AMD EPYC 9755).", "r²SCAN+rVV10 relaxations of the surfaces that products leave behind, in our DFT code, with other functionals' single points, 2 runs (59 to 65 atoms): 915 to 1,191 s each on 32 vCPUs (AMD EPYC).", "basin hopping on the learned potentials PET-MAD-XS and PET-MAD-S (1.6), 2 runs (66 atoms): 514 to 629 s each on 16 vCPUs (AMD EPYC).", "r²SCAN+rVV10 relaxations of a coverage's candidates in our DFT code, with other functionals' single points (66 atoms): 4,762 s on 32 vCPUs (AMD EPYC).", "relaxations with a learned potential, and not DFT (66 atoms): 2 s on one shared H100."]}